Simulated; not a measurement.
{"formula": "IrSn", "space_group": "P6/mmm", "property": "electric field gradients and quadrupole couplings", "method": {"name": "r²SCAN", "program": "dft", "known_error": "These runs use's own PAW data, which differ from the ground state's."}, "notes": ["The gradients are for atoms at rest. Vzz is the tensor's principal value of largest size. A coupling is the size of eQVzz/h, for the isotope's tabulated quadrupole moment Q (Stone, IAEA, INDC(NDS)-0833, 2021). A site's number counts its element's sites in the structure's order.", "Spin–orbit coupling is left out, which can move the gradients at and beside Ir and Sn. In our tests it moved some heavy elements' by next to nothing, and Bi's in Bi₂Se₃ by over half."], "caution": "Some of these results are doubtful; see the notes after them.", "structure": {"cell": {"a": 5.62, "c": 4.342}, "sites": [["Ir", "3f", 0.5, 0, 0], ["Sn", "1a", 0, 0, 0], ["Sn", "2d", "1/3", "2/3", 0.5]], "relaxed_in": "r²SCAN", "starting_structure": "a guess, made by putting other elements into another crystal's structure, and relaxing or resizing it with learned potentials"}, "values": {"sites": {"Ir": {"Vzz_1e21_V_per_m2": 17.9, "asymmetry": 0.85, "Vzz_axis": "along c", "isotope": "191Ir", "quadrupole_coupling_size_MHz": 354, "highest_NQR_line_MHz": 197}, "Sn1": {"Vzz_1e21_V_per_m2": 45.7, "asymmetry": 0.0}, "Sn2": {"Vzz_1e21_V_per_m2": -21.2, "asymmetry": 0.0}}}, "ground_state": {"method": "r²SCAN", "program": "dft", "energy_above_hull_meV_per_atom": 78, "magnetic_order": "none"}, "notes_on_the_results": {"notes": ["By Löwdin's projections in the DFT code, Ir's d orbitals hold 8.21 electrons, and dxy + dx²−y² − (dxz + dyz)/2 − dz² is −0.04, with z along the axis of Vzz. These counts move charge from anions to cations, so they compare only between sites with like neighbours, and to about 0.03 electron. A positive imbalance makes Vzz more positive, but uneven p orbitals, which aren't counted, often outweigh it.", "The gradient at Ir is less sure than the known error says.", "At Sn1 and Sn2, a coarser mesh of k-points may change the gradient by up to a quarter, or by 0.04 × 10²¹ V/m² where it is small.", "Where the asymmetry is near 1, Vzz's sign and axis say little.", "The remaining notes are on the crystal's structure and ground state.", "The crystal lies 78 meV per atom above another structure of this formula, a measured one (COD 1522618) in space group P6_3/mmc."]}, "run_times": {"this_property": ["r²SCAN single point with electric field gradients (6 atoms, 4,275 k-points): 58 s on 4 vCPUs (Intel Xeon).", "r²SCAN single point with electric field gradients on a coarser k-mesh as a check (6 atoms, 2,160 k-points): 54 s on 4 vCPUs (Intel Xeon).", "r²SCAN single point (6 atoms, 972 k-points): 12 s on 4 vCPUs (Intel Xeon).", "Together these used 8.3 vCPU-minutes."]}}